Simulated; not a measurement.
{"property": "how strain changes a hop's barrier", "host": "zinc-blende BAs", "formula": "BAs", "defect": "an interstitial S", "symbol": "S_i", "method": "Plane-wave PAW DFT, in a supercell of 256 sites with one k-point away from Γ, Gaussian smearing of 0.01 eV and no symmetry, at 0 K and without vibrations, dispersion or spin–orbit coupling. The starts are the lowest form and the highest saddle of the lowest path for long-range travel that a search with elastic bands had found in r²SCAN, without strain and with an older build. r²SCAN relaxed the atoms to 0.005 eV/Å without strain, and to 0.01 at each strain of the series. The saddle, to twice those forces, came from a minimum-mode search that tested its curvature and order once but not its ends, and was mostly followed by relaxations across that mode and our own Newton steps along it. HSE06 and PBEsol each moved the atoms again, without strain. Each method has its own lattice and elastic constants, and its cutoff's middle is 450 eV in r²SCAN, 390 eV in HSE06 and 390 eV in PBEsol. Each relaxed cell was searched for lower electronic states. A strained one starts from the unstrained structure and magnetic order, so another form may come lower under strain. Dipoles come from the stress less the perfect supercell's, averaged over the defect's own symmetry.", "known_error": "This kind missed its check against measurements. The main methods missed five measured migration volumes, all small, by 93% of their mean size on average. Only one was in a host with a gap, germanium, where r²SCAN has the right sign but over twice the size. No saddle's anisotropy was checked. A migration volume can depend on the supercell's size, mostly in oxides and Ge. In r²SCAN a larger supercell changed 13 of 77 migration volumes by over 10% and 0.5 Å³, with a median of 19% among those. Ten of them were among the 32 in oxides, and two among the five in Ge.", "definitions": "Strain and stress are positive in tension. The conventional cell's a lies along x and its b in the plane of x and y, and tensors are listed as xx, yy, zz, yz, xz and xy. The elastic dipole is minus the formation energy's slope in the strain, with the atoms' chemical potentials fixed. The relaxation volume is that energy's slope in the pressure, where 1 Å³ is 6.24 meV/GPa. It's the crystal's change of volume at a fixed number of sites. An atom's listed neighbours are only its nearest, and may leave out bonds that are over about a tenth longer. The barrier is the saddle's energy over the lowest form's, which needn't lie beside it, and leaves out the defect's formation. The migration dipole is the saddle's less the mean over the lowest form's orientations, and a positive migration volume means that pressure raises the barrier. Under biaxial strain the crystal is a film on the named plane with a free face, and under uniaxial stress a bar along the named direction with free sides, both by linear elasticity. Slopes are for the printed orientation under each equivalent plane or direction. The series takes at each sign the one that lowers the energy most, as if the defect could turn, and does so for the form and the saddle separately, so it gives the easiest copy of this hop, which needn't be enough for long-range travel. The barrier's slopes hold only while a strain splits the lowest form's orientations by less than kT.", "notes": ["This charge needn't be the stable one at a given Fermi level.", "The test that the saddle is of first order didn't settle."], "host_crystal": {"space_group": "F-43m", "a_b_c_Å": {"r²SCAN": [4.785, 4.785, 4.785], "HSE06": [4.771, 4.771, 4.771], "PBEsol": [4.768, 4.768, 4.768]}, "volume_per_atom_Å3": {"r²SCAN": 13.69, "HSE06": 13.58, "PBEsol": 13.55}, "bulk_modulus_GPa": {"r²SCAN": 140, "HSE06": 146, "PBEsol": 140}, "elastic_constants_in_r²SCAN_GPa": {"C11": 289, "C12": 66, "C44": 157}, "band_gap_eV": {"r²SCAN": 1.38, "HSE06": 1.82, "PBEsol": 1.08}, "gap_under_pressure_meV_per_GPa": {"r²SCAN": -7.0, "HSE06": -6.7, "PBEsol": -7.1}}, "lowest_form": {"charge": 0, "net_spin_μB": 0, "structure_in_r²SCAN": {"point_group_within_0.04_Å": "1", "in_words": "One S lies between the sites, with 1 B at 1.76 Å, 1 As at 2.06 Å and 1 As at 2.43 Å. One B has 1 S at 1.76 Å and 3 As at 2.00 to 2.12 Å, and lies 0.56 Å from a site of B, which in the perfect crystal has 4 neighbours at a mean 2.07 Å. The host's other largest moves are As by 0.73 Å and As by 0.33 Å.", "nearest_atoms_Å": ["B -0.13 0.46 0.74", "S 0.13 -0.46 -0.74", "As 1.37 1.41 1.68", "As -1.11 -1.00 1.77", "As 1.88 -1.49 -1.12", "As -1.21 1.57 -0.70"]}, "Bader_charges_and_volumes_in_r²SCAN": "S -1.03 e and 17.4 Å³; B +0.61 e and 7.2 Å³; the perfect host's As -0.21 e and 18.7 Å³; the perfect host's B +0.21 e and 8.7 Å³", "elastic_dipole_eV": {"r²SCAN": [21.5, 19.9, 19.3, 10.7, -9.0, -12.9], "HSE06": [21.4, 19.9, 19.0, 10.9, -9.1, -12.9], "PBEsol": [19.9, 18.6, 18.0, 9.9, -8.1, -11.9]}, "relaxation_volume_Å3": {"r²SCAN": 23.1, "HSE06": 22.1, "PBEsol": 21.5}}, "saddle": {"charge": 0, "net_spin_μB": 0, "structure_in_r²SCAN": {"point_group_within_0.04_Å": "mm2", "in_words": "One S lies between the sites, with 1 B at 1.71 Å and 2 As at 2.24 Å. One B has 1 S at 1.71 Å and 2 As at 1.97 Å, and lies 0.54 Å from a site of B, which in the perfect crystal has 4 neighbours at a mean 2.07 Å. The host's other largest moves are As by 0.59 Å and As by 0.59 Å.", "nearest_atoms_Å": ["B -0.86 0.00 0.00", "S 0.86 0.00 0.00", "As -1.69 1.26 -1.26", "As -1.69 -1.26 1.26", "As 1.13 -1.57 -1.57", "As 1.13 1.57 1.57"]}, "Bader_charges_and_volumes_in_r²SCAN": "S -1.03 e and 17.7 Å³; B +0.80 e and 7.4 Å³", "elastic_dipole_eV": {"r²SCAN": [24.7, 21.7, 21.7, 15.3, 0.0, 0.0], "HSE06": [24.6, 21.7, 21.7, 15.3, 0.0, 0.0], "PBEsol": [23.0, 20.3, 20.3, 14.2, 0.0, 0.0]}, "relaxation_volume_Å3": {"r²SCAN": 25.9, "HSE06": 25.0, "PBEsol": 24.2}}, "hop": {"largest_moves_between_its_ends": "B by (0.0, 0.7, 0.7) Å", "barrier_eV": {"r²SCAN": 1.0, "HSE06": 1.18, "PBEsol": 0.99}, "migration_dipole_eV": {"r²SCAN": [4.5, 1.4, 1.4, 15.3, 0.0, 0.0], "HSE06": [4.5, 1.6, 1.6, 15.3, 0.0, 0.0], "PBEsol": [4.2, 1.4, 1.4, 14.2, 0.0, 0.0]}, "migration_volume_Å3": {"r²SCAN": 2.8, "HSE06": 2.8, "PBEsol": 2.7}, "slopes_of_the_barrier": {"meV_per_%_of_biaxial_strain": {"(0 0 1), (0 1 0)": {"r²SCAN": -53, "HSE06": -53, "PBEsol": -49}, "(1 0 0)": {"r²SCAN": -8, "HSE06": -11, "PBEsol": -7}}, "meV_per_%_of_strain_under_uniaxial_stress": {"[1 1 0], [1 -1 0], [1 0 -1], [1 0 1]": {"r²SCAN": -26, "HSE06": -26, "PBEsol": -24}, "[0 1 1]": {"r²SCAN": -160, "HSE06": -161, "PBEsol": -149}, "[0 1 -1]": {"r²SCAN": 152, "HSE06": 151, "PBEsol": 142}}}, "classical_rates_with_an_assumed_prefactor_of_1e13_per_s": {"at_400_°C": {"log10_of_hops_per_s": {"r²SCAN": 5.5, "HSE06": 4.2, "PBEsol": 5.6}, "factor_at_1_GPa_of_pressure": {"r²SCAN": 0.74, "HSE06": 0.74, "PBEsol": 0.75}, "range_of_the_methods_in_decades": 1.4}}}, "agreement_of_the_methods": "Each of the defect's volumes and slopes has 3 methods. Of the 8 that aren't close to zero, they agree on every sign, and their range is a median 7% of the largest size.", "series_in_r²SCAN": {"hydrostatic_pressure": {"volume_change_%": [-1.5, 0.0, 1.5], "pressure_GPa": [2.18, 0.0, -2.04], "lowest_form": {"change_in_formation_energy_meV": [308, 0, -299], "mean_distance_from_S_to_its_1_nearest_B_Å": [1.756, 1.76, 1.763]}, "saddle": {"change_in_formation_energy_meV": [345, 0, -335], "mean_distance_from_S_to_its_1_nearest_B_Å": [1.709, 1.713, 1.717]}, "barrier_eV": [1.035, 0.998, 0.962]}, "biaxial_strain_on_(0 0 1)_unless_another_is_named": {"strain_%": [-2.0, -1.0, 0.0, 1.0, 2.0], "stress_GPa": [-7.02, -3.38, 0.0, 3.12, 6.01], "volume_change_per_unit_strain": 1.54, "lowest_form": {"plane": ["(1 0 0)", "(1 0 0)", null, "(0 0 1)", "(0 0 1)"], "change_in_formation_energy_meV": [587, 294, 0, -321, -633], "mean_distance_from_S_to_its_1_nearest_B_Å": [1.756, 1.758, 1.76, 1.763, 1.767]}, "saddle": {"plane": ["(1 0 0)", "(1 0 0)", null, "(0 0 1)", "(0 0 1)"], "change_in_formation_energy_meV": [657, 324, 0, -368, -741], "mean_distance_from_S_to_its_1_nearest_B_Å": [1.712, 1.712, 1.713, 1.719, 1.724]}, "barrier_eV": [1.068, 1.028, 0.998, 0.951, 0.89]}, "uniaxial_stress_along_[1 1 0]_unless_another_is_named": {"strain_%": [-1.0, 0.0, 1.0], "stress_GPa": [-3.29, 0.0, 3.1], "volume_change_per_unit_strain": 0.76, "lowest_form": {"direction": ["[1 1 0]", null, "[1 -1 0]"], "change_in_formation_energy_meV": [25, 0, -287], "mean_distance_from_S_to_its_1_nearest_B_Å": [1.755, 1.76, 1.759]}, "saddle": {"direction": ["[0 1 -1]", null, "[0 1 1]"], "change_in_formation_energy_meV": [-1, 0, -309], "mean_distance_from_S_to_its_1_nearest_B_Å": [1.712, 1.713, 1.713]}, "barrier_eV": [0.972, 0.998, 0.976]}}, "run_times": ["r²SCAN relaxation and search for lower states of the perfect supercell, in the DFT code (256 atoms): 276 s on 16 vCPUs (AMD EPYC).", "r²SCAN relaxation and search for lower states, in the DFT code (257 atoms): 350 s on 16 vCPUs (Intel Xeon 6975P-C).", "r²SCAN relaxations and searches for lower states under strain of the perfect supercell, in the DFT code, 7 runs (256 atoms): 374 to 1,316 s each on 16 vCPUs (AMD EPYC, Intel Xeon).", "r²SCAN relaxations and searches for lower states under strain, in the DFT code (257 atoms): 3,486 s on 16 vCPUs (Intel Xeon 6975P-C).", "r²SCAN saddle search and search for lower states, in the DFT code (257 atoms): 4,949 s on 16 vCPUs (Intel Xeon 6975P-C).", "r²SCAN saddle searches and searches for lower states under strain, in the DFT code (257 atoms): 5,271 s on 16 vCPUs (AMD EPYC 9755).", "HSE06 relaxation and search for lower states of the perfect supercell, in the DFT code (256 atoms): 41 s on one H200.", "HSE06 relaxation and search for lower states, in the DFT code (257 atoms): 58 s on one H100.", "HSE06 saddle search and search for lower states, in the DFT code (257 atoms): 49 s on one H100.", "PBEsol relaxation and search for lower states of the perfect supercell, in the DFT code (256 atoms): 328 s on 16 vCPUs (AMD EPYC 9755).", "PBEsol relaxation and search for lower states, in the DFT code (257 atoms): 302 s on 16 vCPUs (Intel Xeon 6975P-C).", "PBEsol saddle search and search for lower states, in the DFT code (257 atoms): 247 s on 16 vCPUs (Intel Xeon 6975P-C)."]}